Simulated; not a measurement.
{"formula": "BaRhNbO6", "space_group": "C2", "property": "electric field gradients and quadrupole couplings", "method": {"name": "r²SCAN", "program": "dft", "known_error": "In our tests on 74 crystals, none a known magnet or with a U, 83 quadrupole couplings lay typically 10% from the measured ones, but small ones can be far off, and in four salts with nearly degenerate d orbitals Fe's Mössbauer splittings were mostly 1.6 to 3 times too large."}, "notes": ["The gradients are for atoms at rest. Vzz is the tensor's principal value of largest size. A coupling is the size of eQVzz/h, for the isotope's tabulated quadrupole moment Q (Stone, IAEA, INDC(NDS)-0833, 2021). A site's number counts its element's sites in the structure's order.", "The gradients are those of the magnetic state, whose order, uneven filling of the orbitals or slight distortion can give a site a gradient or an asymmetry that the structure's symmetry forbids. Where it makes a site's atoms differ, the largest is given. An NQR line leaves out the hyperfine field of that order, which would split it.", "The remaining notes are on the crystal's structure and ground state.", "r²SCAN can choose the wrong magnetic order, or give one to a crystal that really has none."], "caution": "The crystal's structure or ground state is in some doubt; see the notes after the results.", "structure": {"cell": {"a": 12.403, "b": 9.027, "c": 5.328, "beta": 113.88}, "sites": [["Ba", "2a", 0, 0, 0], ["Ba", "2b", 0, 0.4251, 0.5], ["Rh", "4c", 0.2489, 0.2939, 0.2692], ["Nb", "4c", 0.2287, 0.6355, 0.2048], ["O", "4c", 0.1481, 0.4686, 0.2671], ["O", "4c", 0.1487, 0.2479, 0.8899], ["O", "4c", 0.1521, 0.6436, 0.8061], ["O", "4c", 0.1534, 0.7896, 0.3122], ["O", "4c", 0.154, 0.1698, 0.3922], ["O", "4c", 0.1611, 0.9494, 0.778]], "relaxed_in": "r²SCAN", "starting_structure": "a calculated one from the Alexandria database"}, "values": {"sites": {"Ba1": {"Vzz_1e21_V_per_m2": -7.89, "asymmetry": 0.47, "isotope": "137Ba", "quadrupole_coupling_size_MHz": 45.0, "highest_NQR_line_MHz": 23.3}, "Ba2": {"Vzz_1e21_V_per_m2": -7.04, "asymmetry": 0.42, "isotope": "137Ba", "quadrupole_coupling_size_MHz": 40.2, "highest_NQR_line_MHz": 20.7}, "Rh": {"Vzz_1e21_V_per_m2": 10.3, "asymmetry": 0.15}, "Nb": {"Vzz_1e21_V_per_m2": 8.07, "asymmetry": 0.4, "isotope": "93Nb", "quadrupole_coupling_size_MHz": 62.4, "highest_NQR_line_MHz": 10.3}, "O1": {"Vzz_1e21_V_per_m2": 7.12, "asymmetry": 0.13, "isotope": "17O", "quadrupole_coupling_size_MHz": 4.41, "highest_NQR_line_MHz": 1.32}, "O2": {"Vzz_1e21_V_per_m2": 10.1, "asymmetry": 0.22, "isotope": "17O", "quadrupole_coupling_size_MHz": 6.23, "highest_NQR_line_MHz": 1.85}, "O3": {"Vzz_1e21_V_per_m2": 7.7, "asymmetry": 0.43, "isotope": "17O", "quadrupole_coupling_size_MHz": 4.77, "highest_NQR_line_MHz": 1.38}, "O4": {"Vzz_1e21_V_per_m2": 6.71, "asymmetry": 0.06, "isotope": "17O", "quadrupole_coupling_size_MHz": 4.15, "highest_NQR_line_MHz": 1.25}, "O5": {"Vzz_1e21_V_per_m2": 5.88, "asymmetry": 0.58, "isotope": "17O", "quadrupole_coupling_size_MHz": 3.64, "highest_NQR_line_MHz": 1.03}, "O6": {"Vzz_1e21_V_per_m2": 5.87, "asymmetry": 0.54, "isotope": "17O", "quadrupole_coupling_size_MHz": 3.64, "highest_NQR_line_MHz": 1.04}}}, "ground_state": {"method": "r²SCAN", "program": "dft", "energy_above_hull_meV_per_atom": 109, "magnetic_order": "antiferromagnetic", "kind_of_order_is_decided_in_this_method": false}, "notes_on_the_results": {"notes": ["By Löwdin's projections, Nb's d orbitals hold 3.06 electrons, and dxy + dx²−y² − (dxz + dyz)/2 − dz² is +0.10, with z along the axis of Vzz. These counts move charge from anions to cations, so they compare only between sites with like neighbours, and to about 0.03 electron. A positive imbalance makes Vzz more positive, but uneven p orbitals, which aren't counted, often outweigh it.", "The remaining notes are on the crystal's structure and ground state.", "The crystal's relaxation began in space group P312 with 9 atoms in the primitive cell, and didn't keep that symmetry.", "The pattern of the opposed spins is in doubt, since the order that was lowest in rougher runs seems to lack a change of structure by which the ground state gained.", "Against the structure on which the magnetic orders were first compared, the lowest one's relaxation strains the crystal by up to 1.6% and shifts atoms by up to 0.34 Å.", "Without a U, the gap in r²SCAN of a compound with moments on an open d shell can be several times too narrow.", "The ground state leaves out spin–orbit coupling, which is strong on Rh, and can change or remove the moments, and with them the order and any gap."]}, "run_times": {"this_property": ["r²SCAN single point with electric field gradients (36 atoms, 192 k-points, spin-polarised): 4.0 min on 16 vCPUs (AMD EPYC).", "r²SCAN single point (36 atoms, 192 k-points, spin-polarised): 4.1 min on 16 vCPUs (AMD EPYC).", "Together these used 2.1 vCPU-hours."]}}